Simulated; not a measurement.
{"formula": "Fr2Ca3I8", "space_group": "C2/m", "property": "electric field gradients and quadrupole couplings", "method": {"name": "r²SCAN+rVV10", "program": "dft", "known_error": "In our tests on 74 crystals, 83 quadrupole couplings of various elements lay typically 10% from the measured ones, and within 25% four times in five, though small ones can be far off."}, "notes": ["The gradients are for atoms at rest. Vzz is the tensor's principal value of largest size. A coupling is the size of eQVzz/h, for the isotope's tabulated quadrupole moment Q (Stone, IAEA, INDC(NDS)-0833, 2021). A site's number counts its element's sites in the structure's order.", "Spin–orbit coupling is left out, which can move the gradients at and beside I. In our tests it moved some heavy elements' by next to nothing, and Bi's in Bi₂Se₃ by over half.", "We haven't compared a gradient at Fr with measurement, so the known error doesn't cover it.", "The remaining notes are on the crystal's structure and ground state.", "Nearly all the compounds of Fr from which the hull is built are copies of like elements' compounds, so a missing competing phase is likelier than usual.", "The gap of a halide in r²SCAN+rVV10 is typically 25 to 35% too narrow, by our tests.", "With spin–orbit coupling a gap in r²SCAN+rVV10 is usually too narrow, so it needn't be nearer the real one than the gap without."], "values": {"sites": {"Fr": {"Vzz_1e21_V_per_m2": -15.2, "asymmetry": 0.17}, "Ca1": {"Vzz_1e21_V_per_m2": 1.22, "asymmetry": 0.05, "isotope": "43Ca", "quadrupole_coupling_size_MHz": 1.2, "highest_NQR_line_MHz": 0.257}, "Ca2": {"Vzz_1e21_V_per_m2": -0.45, "asymmetry": 0.66, "isotope": "43Ca", "quadrupole_coupling_size_MHz": 0.443, "highest_NQR_line_MHz": 0.09}, "I1": {"Vzz_1e21_V_per_m2": -1.72, "asymmetry": 0.21, "Vzz_axis": "at 57° to its shortest bond (to Ca)", "isotope": "127I", "quadrupole_coupling_size_MHz": 28.7, "highest_NQR_line_MHz": 8.52}, "I2": {"Vzz_1e21_V_per_m2": -13.3, "asymmetry": 0.0, "Vzz_axis": "at 88° to its shortest bond (to Ca)", "isotope": "127I", "quadrupole_coupling_size_MHz": 221, "highest_NQR_line_MHz": 66.2}, "I3": {"Vzz_1e21_V_per_m2": -10.7, "asymmetry": 0.29, "Vzz_axis": "at 84° to its shortest bond (to Ca)", "isotope": "127I", "quadrupole_coupling_size_MHz": 178, "highest_NQR_line_MHz": 52.6}}}, "structure": {"cell": {"a": 18.776, "b": 9.105, "c": 7.964, "beta": 106.69}, "sites": [["Fr", "4i", 0.2575, 0, 0.8297], ["Ca", "2a", 0, 0, 0], ["Ca", "4h", 0, 0.2586, 0.5], ["I", "4i", 0.0967, 0, 0.3966], ["I", "4i", 0.3923, 0, 0.5515], ["I", "8j", 0.0948, 0.241, 0.8922]], "relaxed_in": "r²SCAN+rVV10", "starting_structure": "a guess, made by putting other elements into another crystal's structure, with its cell estimated from like compounds, by learned potentials and a fit to DFT's volumes"}, "ground_state": {"method": "r²SCAN+rVV10", "program": "dft", "energy_above_hull_meV_per_atom": 51, "magnetic_order": "none"}, "notes_on_the_results": {"notes": ["By Löwdin's projections, I1's p orbital along the axis of Vzz holds 1.85 electrons, and the two across it 1.83 each on average; I2's p orbital along the axis of Vzz holds 1.91 electrons, and the two across it 1.82 each on average; I3's p orbital along the axis of Vzz holds 1.90 electrons, and the two across it 1.83 each on average. These counts move charge from anions to cations, so they compare only between sites with like neighbours, and to about 0.03 electron. In our tests an imbalance of under 0.2 electron followed the gradient poorly."]}, "run_times": {"this_property": ["r²SCAN+rVV10 single point with electric field gradients (13 atoms, 60 k-points): 29 s on 16 vCPUs (Intel Xeon).", "r²SCAN+rVV10 single point (13 atoms, 60 k-points): 45 s on 16 vCPUs (Intel Xeon).", "Together these used 20 vCPU-minutes."]}}